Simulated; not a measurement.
{"formula": "AgCoF3", "space_group": "R-3c", "property": "band gap and magnetic moments under pressure", "method": {"name": "r²SCAN+U (U = 2.3 eV on Co), from cells of slightly less and more volume with the shape and atoms relaxed, at 0 K", "program": "dft", "known_error": "In our tests of r²SCAN on nine mostly stiff crystals without moments, the gap's dE/d ln V was on average 1.0 eV from the measured one and its dE/dP 7 meV per GPa, though a soft crystal's error per GPa can be many times that, and those tests say nothing of a magnet's slopes."}, "notes": ["The remaining notes are on the crystal's structure and ground state.", "In our tests on five chlorides and bromides, the gap in r²SCAN with a U was up to 1.5 eV too narrow. We have tested no fluoride, whose gap may be several eV too narrow.", "r²SCAN+U can choose the wrong magnetic order, or give one to a crystal that really has none."], "caution": "Some of these results are doubtful; see the notes after them.", "structure": {"cell": {"a": 5.689, "c": 13.441}, "sites": [["Ag", "6a", 0, 0, 0.25], ["Co", "6b", 0, 0, 0], ["F", "18e", 0.4185, 0, 0.25]], "relaxed_in": "r²SCAN+U (U = 2.3 eV on Co)", "starting_structure": "a calculated one from the Alexandria database"}, "values": {"gap_slope_with_pressure_meV_per_GPa": -4.7, "gap_slope_with_log_volume_eV": 0.43, "least_direct_gap_slope_with_log_volume_eV": 0.47, "log_moment_slope_with_log_volume": 0.05, "hydrostatic_bulk_modulus_GPa": 92.8}, "ground_state": {"method": "r²SCAN+U", "program": "dft", "energy_above_hull_meV_per_atom": 0, "band_gap_eV": 2.03, "magnetic_order": "antiferromagnetic"}, "notes_on_the_results": {"notes": ["With 2% less and more volume (steps of 0.02 in ln V), and the shape and atoms relaxed, in the same magnetic order, the pressure changes by +1.94 and −1.78 GPa, which is a bulk modulus of 92.8 GPa. Each 1% of volume changes a by 0.19% and c by 0.62%.", "The r²SCAN+U gap changes by −7 meV when squeezed and by +10 meV when stretched, so dE/d ln V is 0.43 eV and dE/dP is −4.7 meV per GPa.", "The least direct gap changes by −8 meV when squeezed and by +11 meV when stretched, so its dE/d ln V is 0.47 eV and its dE/dP is −5.0 meV per GPa.", "The integral of the spin density's size, which is 0.58 μB per atom, changes by −0.10% when squeezed and by +0.10% when stretched, so d ln m/d ln V is 0.05.", "Its elastic constants didn't settle whether the structure is mechanically stable, and these results are for it with its symmetry kept.", "A slope of under 1 eV in the volume is within the method's error, so even its sign is unsure."]}, "run_times": {"this_property": ["r²SCAN+U relaxation in a fixed cell, 5 runs (10 atoms, 7×7×7 k-mesh, spin-polarised): from 10 s to 24 s (both of those: 1 step) on 16 vCPUs (AMD EPYC), summing to 96 s.", "r²SCAN+U single point with band energies, 3 runs (10 atoms, 7×7×7 k-mesh, spin-polarised): from 13 s (bands at 53 k-points) to 20 s (bands at 44 k-points) on 16 vCPUs (AMD EPYC), summing to 48 s.", "Together these used 38 vCPU-minutes."]}}